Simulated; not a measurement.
{"formula": "Sc2ZrCu3", "space_group": "Cmmm", "property": "relaxed structure and formation energy", "method": {"name": "r²SCAN", "program": "dft", "known_error": "On alloys and other crystals with few anions or none in our tests, it missed measured formation enthalpies by 0.05 eV per atom and volumes by 1.5% on average. Its competing phases and elements may have used any of our builds. Put on one zero, their energies agreed within 0.13 meV per atom in nine of ten, but about one magnetic run in fifty ended in another state."}, "notes": ["A learned potential took the relaxation's first steps, and DFT finished it. No distortion of lower symmetry was looked for, except any that an order of spins or orbitals brings, so the crystal may be unstable against one.", "The hull is built from a list of measured and predicted phases of these elements, in the same method. Most of those were relaxed by a learned potential and then loosely by DFT, which in a few left the potential's cell as it was.", "In our tests the cohesive energies of 22 transition metals missed by 0.4 eV per atom on average, and a compound carries its elements' errors in proportion.", "The states at the Fermi level are averaged over about 0.1 eV.", "A label such as Cu1 counts that element's sites, in the structure's order.", "The formation energy is relative to hcp Sc (ferromagnetic in r²SCAN, unlike the real metal; the moments lower that metal by about 40 meV per Sc atom), ω-Zr (lower in r²SCAN than its usual form) and fcc Cu."], "caution": "Some of these results are doubtful; see the notes after them.", "values": {"formation_energy_eV_per_atom": -0.203, "energy_above_hull_meV_per_atom": 31, "cohesive_energy_eV_per_atom": 4.44, "band_gap_eV": 0.0, "states_at_fermi_level_per_eV_per_atom": 0.74, "unenhanced_sommerfeld_coefficient_mJ_per_K2_per_mol_of_atoms": 1.74, "density_g_per_cm3": 6.02, "volume_Å3_per_atom": 17.09, "magnetic_order": "antiferromagnetic", "kind_of_order_is_decided_in_this_method": true, "net_moment_μB_per_formula_unit": 0.0, "dimensions_of_bonding": 3, "is_polar": false, "nearest_neighbours_Å": {"Sc–Cu": 2.8, "Zr–Cu": 2.81}, "neighbours": {"Sc": "8 Cu (2 at 2.80, 4 at 2.81 and 2 at 2.82 Å), 4 Sc (2 at 3.22 and 2 at 3.24 Å) and 2 Zr at 3.27 Å", "Zr": "8 Cu at 2.81 Å, 2 Zr at 3.22 Å and 4 Sc at 3.27 Å", "Cu1": "4 Zr at 2.81 Å, 4 Sc at 2.82 Å and 6 Cu (2 at 3.22 and 4 at 3.26 Å)", "Cu2": "6 Sc (2 at 2.80 and 4 at 2.81 Å), 2 Zr at 2.81 Å and 6 Cu (2 at 3.22 and 4 at 3.26 Å)"}, "lowest_mixture_of_other_formulas": [{"formula": "ScCu", "space_group": "Pm-3m", "share_of_atoms": 0.667, "formation_energy_eV_per_atom": -0.27, "structure_is_from": "the Materials Project"}, {"formula": "Zr7Cu10", "space_group": "Cmce", "share_of_atoms": 0.218, "formation_energy_eV_per_atom": -0.183, "structure_is_from": "the Materials Project"}, {"formula": "Zr2Cu", "space_group": "I4/mmm", "share_of_atoms": 0.115, "formation_energy_eV_per_atom": -0.128, "structure_is_from": "the Materials Project"}], "energy_above_that_mixture_meV_per_atom": 31}, "structure": {"cell": {"a": 4.618, "b": 13.814, "c": 3.216}, "sites": [["Sc", "4i", 0, 0.3323, 0], ["Zr", "2a", 0, 0, 0], ["Cu", "2c", 0.5, 0, 0.5], ["Cu", "4j", 0, 0.1666, 0.5]], "relaxed_in": "r²SCAN", "before_relaxation": {"source": "a calculated one from the Alexandria database", "space_group": "Cmmm", "cell": {"a": 4.68, "b": 14.003, "c": 3.186}, "sites": [["Sc", "4i", 0, 0.3326, 0], ["Zr", "2a", 0, 0, 0], ["Cu", "2c", 0.5, 0, 0.5], ["Cu", "4j", 0, 0.1675, 0.5]]}}, "notes_on_the_results": {"notes": ["Another structure of this formula, one from Alexandria in space group P4/mmm, lies 7 meV per atom below the crystal. That structure has a formation energy of −0.210 eV per atom and 17.1 Å³ per atom, and is listed with 6 atoms in its primitive cell. On its own mesh of k-points, that structure's gap is zero in r²SCAN.", "DFT often gives a metal weak moments that the real one lacks, so this one's may not be real."]}, "run_times": {"relaxation_and_ground_state": ["The learned potential PET-MAD, first guess at the structure, which DFT may not use (6 atoms): 10 s on 4 vCPUs (AMD EPYC).", "r²SCAN single point, 9 runs: from 8 s (6 atoms, 320 k-points, light settings) to 34 s (12 atoms, 160 k-points, spin-polarised, light settings) on 4 vCPUs (AMD EPYC), summing to 2.9 min.", "r²SCAN single point, 4 runs (spin-polarised): from 11 s (12 atoms, 192 k-points, light settings) to 21 s (24 atoms, 80 k-points, light settings) on 16 vCPUs (AMD EPYC), summing to 62 s.", "r²SCAN relaxation, 2 runs (spin-polarised): 13 s (6 atoms, 360 k-points, 5 steps) and 26 s (12 atoms, 432 k-points, 4 steps) on 16 vCPUs (AMD EPYC).", "r²SCAN single point with band energies (12 atoms, 432 k-points, bands at 218 k-points, spin-polarised): 31 s on 16 vCPUs (AMD EPYC).", "Together these used 47 vCPU-minutes."]}}